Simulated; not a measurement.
{"formula": "AlSnBrCl4", "space_group": "C2/m", "property": "refractive index and optical absorption", "method": {"name": "r²SCAN+rVV10 by independent particles, moved to HSE06's gap, without excitons, local fields, phonons or spin–orbit coupling", "program": "dft", "known_error": "In our tests on 54 crystals with direct gaps over 1.2 eV, it missed the refractive index measured below the gap by 3% on average, while Abbe numbers were about a quarter too high, and absorption near the edge was often only half the measured."}, "notes": ["Local fields would lower the index and the absorption most for light polarised perpendicular to its layers. In our tests on four layered semiconductors, that index less the one within the layers was 0.2 to 0.6 too high, so a large birefringence may be half the real one, and a small one many times too small or of the wrong sign.", "The onsets rest on HSE06's gap, which is too narrow in such halides, and leave out excitons, which lower a real edge and so take back part of that error. In our tests on five, that gap lay from 1.5 eV under the measured edge of absorption to 0.3 above it.", "Coordinates of k are in the reciprocal axes of the conventional cell.", "The remaining notes are on the crystal's structure and ground state.", "The gap of a halide in r²SCAN+rVV10 is typically 25 to 35% too narrow, by our tests."], "caution": "Some of these results are doubtful; see the notes after them.", "structure": {"cell": {"a": 11.639, "b": 9.03, "c": 9.526, "beta": 114.49}, "sites": [["Al", "4i", 0.1404, 0, 0.3371], ["Sn", "4i", 0.4381, 0, 0.7635], ["Br", "4i", 0.3317, 0, 0.9689], ["Cl", "4i", 0.1589, 0, 0.571], ["Cl", "4i", 0.3286, 0, 0.3531], ["Cl", "8j", 0.0284, 0.1843, 0.2075]], "relaxed_in": "r²SCAN+rVV10", "starting_structure": "a calculated one from the Alexandria database"}, "values": {"refractive_index_at_long_wavelengths": 1.82, "electronic_permittivity": 3.3, "refractive_index_at_589_nm": 1.87, "refractive_index_at_589_nm_by_polarisation": {"along b": 1.85, "at 32° from c": 1.86, "at 57° from a": 1.91}, "birefringence_at_long_wavelengths": 0.056, "birefringence_at_589_nm": 0.059, "abbe_number": 20, "onset_of_direct_absorption_at_1_per_μm_eV": 4.28, "onset_above_band_gap_eV": 0.05, "onset_of_direct_absorption_at_10_per_μm_eV": 4.33, "direct_absorption_at_589_nm_per_μm": 0, "efficiency_of_an_ideal_solar_cell_0.5_μm_thick_by_direct_absorption_percent": 0.0}, "ground_state": {"method": "r²SCAN+rVV10", "program": "dft", "energy_above_hull_meV_per_atom": 44, "magnetic_order": "none"}, "notes_on_the_results": {"notes": ["Every transition is moved up by 0.53 eV, which makes the least direct gap 4.28 eV, as in HSE06. The band gap in HSE06 is 4.23 eV, and without phonons nothing is absorbed between the two.", "The transition across r²SCAN+rVV10's least direct gap, at the zone-boundary point k = (0.5, 0.5, −0.5), is allowed: its Kane energy 2|p|²/m is 1.91 eV, as a mean over polarisations.", "Some polarisation reaches 1 per μm at 4.28 eV, and at 4.67 eV all of them do, a spread of 0.39 eV. The first polarisation lies along b and the last at 14° from c, 90° apart.", "Up to 11 eV, the mean ε₂, smoothed by 0.1 eV, has peaks of 4.1 at 5.7 eV and 3.9 at 6.7 eV.", "Spin–orbit coupling, which is left out, narrows the least direct gap by 0.06 eV, and may move the onsets by as much."]}, "run_times": {"this_property": ["HSE06 single point with band energies (14 atoms, 12 k-points, bands at 4 k-points): 23 s on 16 vCPUs (Intel Xeon).", "r²SCAN+rVV10 single point with independent-particle optics (14 atoms, 45 k-points, 131 bands, k·p interpolation between the k-points): 3.4 min on 4 vCPUs (Intel Xeon).", "r²SCAN+rVV10 single point with independent-particle optics (14 atoms, 45 k-points, 1 k-point for the optics, 38 empty bands): 86 s on 4 vCPUs (Intel Xeon).", "Together these used 25 vCPU-minutes."]}}